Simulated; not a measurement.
{"formula": "Ca2SiO4", "space_group": "P2_1/c", "property": "quasiparticle band gap", "method": {"name": "G₀W₀ from r²SCAN, without phonons or spin–orbit coupling", "program": "dft", "known_error": "In our tests on 11 crystals to which it gave over 7 eV, G₀W₀ from r²SCAN missed the measured band gap by 0.45 eV on average and by up to 0.9, and was too wide in all five oxides and too narrow in three of four fluorides."}, "notes": ["Those differ slightly, which adds to the error of any difference between the runs, and can by itself fail a check.", "Excitons absorb light below this gap: by some tens of meV in a covalent semiconductor, by up to several tenths of an eV in an oxide, and by 1 to 4 eV where molecular ions or separate groups, such as NO₂⁻ or VO₄³⁻, hold them.", "The DFT code gives the quasiparticle levels, and our own scripts extrapolate them in plane waves and k-points and interpolate them onto a denser mesh of k-points.", "Coordinates of k are in the reciprocal axes of the conventional cell.", "The remaining notes are on the crystal's structure and ground state.", "A real form can lie above another if it is made at high pressure or temperature. DFT can also misrank two forms, as r²SCAN puts rutile above anatase, and hcp Co above bcc."], "caution": "Some of these results are doubtful; see the notes after them.", "structure": {"cell": {"a": 5.505, "b": 6.738, "c": 10.387, "beta": 117.03}, "sites": [["Ca", "4e", 0.017, 0.0023, 0.2985], ["Ca", "4e", 0.2952, 0.6562, 0.5688], ["Si", "4e", 0.3494, 0.2184, 0.5817], ["O", "4e", 0.1499, 0.1679, 0.1375], ["O", "4e", 0.2752, 0.1704, 0.9271], ["O", "4e", 0.2755, 0.5138, 0.0583], ["O", "4e", 0.3287, 0.7501, 0.3066]], "relaxed_in": "r²SCAN", "starting_structure": "a measured one from the Crystallography Open Database"}, "values": {"band_gap_eV": 7.85, "gap_type": "direct, or nearly so", "valence_top_at": "Γ", "conduction_bottom_at": "Γ", "least_direct_gap_eV": 7.85, "numerical_error_eV": 0.09, "quasiparticle_weight_at_valence_top": 0.79, "quasiparticle_weight_at_conduction_bottom": 0.86, "gap_between_the_same_states_in_r²SCAN_eV": 5.64, "gap_between_the_same_states_with_bare_exchange_eV": 15.4}, "ground_state": {"method": "r²SCAN", "program": "dft", "energy_above_hull_meV_per_atom": 14, "band_gap_eV": 5.64, "magnetic_order": "none"}, "notes_on_the_results": {"notes": ["Other k-points, in another valley or along a flat band, lie so near an edge in energy that whether the gap is direct is too close to tell. Taken at face value, the valence band is 0.02 eV lower at the zone-boundary point k = (0, 0, 0.5) than at Γ.", "On 18 k-points, with the screening and the empty bands cut off at 100 eV, G₀W₀'s gap is an unconverged 7.31 eV. Extrapolating the mesh, from 8 and 18 points, changes that by 0.00 eV. Extrapolating the basis, by runs with harder PAW files and cutoffs of up to 260 eV on a coarser mesh, and by a remainder that is fitted to higher cutoffs in small cells, changes it by +0.54 eV. The numerical error is about ±0.09 eV, mostly from the basis.", "Leaving out phonons usually makes so wide a gap wider than the real one, but G₀W₀ itself can fall short here, and the two errors then partly cancel: against measured gaps with the phonons' narrowing removed, G₀W₀ from r²SCAN was 0.3 eV too narrow in MgO and 0.9 in LiF.", "The remaining notes are on the crystal's structure and ground state.", "The crystal lies 14 meV per atom above another structure of this formula, a measured one (COD 9014595) in space group Pnma."]}, "run_times": {"this_property": ["G₀W₀@r²SCAN quasiparticle energies with their ground state, 2 runs (28 atoms, 875 bands, 100 eV screening cutoff): 19 s (2 k-points) and 49 s (8 k-points) on 4 vCPUs (AMD EPYC).", "G₀W₀@r²SCAN quasiparticle energies with their ground state (28 atoms, 18 k-points, 875 bands, 100 eV screening cutoff): 33 s on 16 vCPUs (AMD EPYC).", "G₀W₀@r²SCAN quasiparticle energies with their ground state (28 atoms, 2 k-points, 934 bands, 105 eV screening cutoff): 3.0 min on 4 vCPUs (AMD EPYC).", "G₀W₀@r²SCAN quasiparticle energies with their ground state, 2 runs (28 atoms, 2 k-points): 3.3 min (1,748 bands, 165 eV screening cutoff) and 27 min (3,363 bands, 260 eV screening cutoff) on 16 vCPUs (AMD EPYC).", "r²SCAN single point with band energies (28 atoms, 30 k-points, bands at 7 k-points): 17 s on 4 vCPUs (AMD EPYC).", "Together these used 8.6 vCPU-hours."]}}